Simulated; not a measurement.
{"formula": "KNa2ZrF8", "space_group": "P2/m", "property": "refractive index and optical absorption", "method": {"name": "r²SCAN by independent particles, moved to HSE06's gap, without excitons, local fields, phonons or spin–orbit coupling", "program": "dft", "known_error": "We have no test on magnets, and in our tests on 54 other crystals with direct gaps over 1.2 eV, it missed the refractive index measured below the gap by 3% on average."}, "notes": ["In a magnet one shift for all transitions is crude, and those within an ion's own shell, which colour many such crystals, are missing.", "The onsets share the error of HSE06's gap. We have no test on such magnets, and in our tests on 44 magnetic insulators of 3d metals HSE06 missed the measured gap by 0.7 eV on average.", "The remaining notes are on the crystal's structure and ground state.", "Where the moments lie on non-metals, the gap in r²SCAN can be far narrower than a hybrid functional's.", "r²SCAN can choose the wrong magnetic order, or give one to a crystal that really has none."], "caution": "Some of these results are doubtful; see the notes after them.", "values": {"refractive_index_at_long_wavelengths": 1.44, "electronic_permittivity": 2.06, "refractive_index_at_589_nm": 1.46, "refractive_index_at_589_nm_by_polarisation": {"at 6° from c": 1.39, "along b": 1.4, "nearly perpendicular to the bc plane": 1.58}, "birefringence_at_long_wavelengths": 0.156, "birefringence_at_589_nm": 0.193, "abbe_number": 28, "onset_of_direct_absorption_at_1_per_μm_eV": 4.24, "onset_above_band_gap_eV": 0.0, "onset_of_direct_absorption_at_10_per_μm_eV": 4.26, "direct_absorption_at_589_nm_per_μm": 0, "efficiency_of_an_ideal_solar_cell_0.5_μm_thick_by_direct_absorption_percent": 0.0}, "structure": {"cell": {"a": 4.72, "b": 7.487, "c": 5.26, "beta": 90.2}, "sites": [["K", "1a", 0, 0, 0], ["Na", "2l", 0.5, 0.2685, 0.5], ["Zr", "1b", 0, 0.5, 0], ["F", "2m", 0.209, 0, 0.5315], ["F", "2n", 0.2483, 0.5, 0.6875], ["F", "4o", 0.2356, 0.3022, 0.1513]], "relaxed_in": "r²SCAN", "starting_structure": "a calculated one from the Alexandria database"}, "ground_state": {"method": "r²SCAN", "program": "dft", "energy_above_hull_meV_per_atom": 60, "magnetic_order": "antiferromagnetic"}, "notes_on_the_results": {"notes": ["Every transition is moved up by 1.82 eV, which makes the least direct gap 4.24 eV, as in HSE06. That is also its band gap.", "The transition across r²SCAN's least direct gap is weak: its Kane energy 2|p|²/m is 0.08 eV, as a mean over polarisations. No transition at that point up to 3.0 eV higher has a mean Kane energy of 1 eV. But absorption is strong just above that gap, so the transition across the least direct gap doesn't describe the edge.", "Some polarisation reaches 1 per μm at 4.24 eV, but from 7.67 to 9.47 eV none does, and only at 9.59 eV do they all. The first polarisation lies along a and the last nearly perpendicular to the ab plane, 86° apart. In between, the strongest absorption falls back to 0.00 per μm, at 7.23 eV.", "Up to 11 eV, the mean ε₂, smoothed by 0.1 eV, has peaks of 2.2 at 4.6 eV, 1.6 at 5.3 eV and 2.5 at 10.3 eV.", "A weaker band lies below the main absorption, and the onset at 1 per μm may be either's.", "The remaining notes are on the crystal's structure and ground state.", "Started from a learned potential's guess instead, DFT relaxes the crystal into another form, with space group P2/m and 15.97 Å³ per atom, which is 12 meV per atom lower, and which the energy above the hull doesn't count."]}, "run_times": {"this_property": ["HSE06 single point with band energies (24 atoms, 3×3×3 k-mesh, bands at 7 k-points, spin-polarised): 99 s on 16 vCPUs (Intel Xeon).", "r²SCAN single point with independent-particle optics (24 atoms, 120 k-points, 60-point k-mesh for the optics, 182 bands, k·p interpolation between the k-points, spin-polarised): 96 s on 16 vCPUs (Intel Xeon).", "r²SCAN single point with independent-particle optics (24 atoms, 120 k-points, 1 k-point for the optics, 46 empty bands, spin-polarised): 99 s on 16 vCPUs (Intel Xeon).", "Together these used 78 vCPU-minutes."]}}